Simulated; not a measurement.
{"material": "amorphous AlN", "defect": "interstitial Na", "method": "These results are calculated by density functional theory, in the hybrid HSE06 unless a key names another functional. The film is modelled by 6 periodic cells, with no surface, which were chosen from 12 for a low energy and a wide gap. First the learned potential PET-MAD-S 1.6 quenched them from the melt at about 100 K/ps, with springs to keep hot anions from pairing. r²SCAN then aged each by keeping whichever of over 100 local disturbances lowered it, and r²SCAN+rVV10 relaxed it to zero stress. Plain r²SCAN then relaxed its atoms once more. Each site is a random hollow of a cell. The film only relaxes about the defect, and isn't melted or annealed with it, so an impurity that was there during growth may be bonded otherwise. The search can move the defect by a bond or more, and to another place at each charge. Our plane-wave PAW DFT code relaxed each charge at fixed volume and spin, first in r²SCAN (500 eV) from distorted starts and from the neighbouring charges' structures, and then in HSE06 (450 eV) from the best of those, at the k-point (¼, ¼, ¼), with Γ too for the band edges. Spin–orbit coupling and zero-point motion are left out. Charged cells have Kumagai and Oba's correction, and vertical levels that of Gake et al., both in our own code, with the film's dielectric constants from perturbation theory in r²SCAN, at Γ in one to three of its cells. A carrier that is trapped away from the defect gets a point charge of its own, even in a neutral cell. With a distant carrier the correction is rough, and can be off by more than the error stated below.", "known_error": "In our tests, mostly on vacancies, H and main-group guests in oxides and nitrides, a site's thermodynamic level in HSE06 moved by 0.05 eV in VASP at the same structures (root mean square), by 0.2 in a cell four times as large, and by 0.2 with 60% more starts, which moved a mean of six sites by 0.1. Most hardly moved, and a few by 1 eV or more. Those starts moved HSE06's vertical levels by 0.4 eV, and formation energies in both HSE06 and r²SCAN by 0.2, apart from two sites in Si₃N₄. Where we compared them, HSE06's gaps of such cells lay from about 1.5 eV under measured ones (SiO₂ and AlN) to about 1 over (Nb₂O₅), so whether a level near an edge is in a real film's gap isn't settled.", "check_against_measurements": "We found no measured level of an identified defect in an amorphous nitride. In HSE06, eleven vertical levels in amorphous oxides were 0.9 eV from measured absorption, photoemission and detrapping energies (root mean square), which misses our bar of 0.6, though an absorption also has the attraction that these leave out. The error in a change was 1.2 eV, against 2.1 for predicting none. HSE06's thermodynamic levels in two silicate glasses failed against redox potentials in melts: under 80% of pairs were in order, and changes were worse than predicting none. A melt compensates each charge and these cells don't, and the errors follow the defect's charge, by about 1 eV for each unit.", "definitions": "A level is the Fermi level at which two relaxed charges are equal in energy, whatever barrier lies between them. A vertical level keeps the atoms of its first charge, and has no attraction between electron and hole. Each method's edges are its own highest filled and lowest empty levels of the same cell with nothing added. They can be tail states, and they and the film's own traps can lie on the miscoordinated atoms that a fast quench leaves. U is the level at which a charge gains an electron less that at which it loses one. It is given only at sites where every carrier is on or beside the defect, and the spin on the Na changes in both steps with no bond between anions made or broken, so its mean needn't be the difference of the mean levels. A carrier counts as spread if under about half of it lies in a sphere of 15 atoms' volume. So small a cell can't hold a shallow, hydrogen-like state. A state with no unpaired electron is spin-restricted. Each method has its own state of each charge, which is the lowest that it found, except that one with a spread carrier has to be 0.7 eV lower to count, and one with a carrier trapped elsewhere 0.5 eV. Charges that weren't tried can be lower, as the film itself can trap further carriers. A bond is any contact within 0.45 Å of the covalent radii's sum that no third atom bridges at over 80°. But two cations, or two anions, that have two N or O neighbours in common count as bonded only if they share a filled orbital near the gap. Formation energies have the Fermi level at the method's own valence edge, and exchange atoms with bcc Na. They leave out what the glass itself gained, where undoing the defect shows a gain. If the Na held all the change, its formal valence would be the charge. An atom's spin or share is that in its Voronoi cell. Where a state lists contacts between the film's cations, two that have an N or O neighbour in common appear only if they share a filled orbital near the gap. A real bond can be missing from that list.", "charges_tried": ["+1", "0"], "site": "2 of 6", "place_angstrom": [5.63, 7.39, 3.15], "the_host_cells_atoms_by_number_of_bonds_in_r2scan": {"Al": {"4": 53, "5": 1}, "N": {"3": 3, "4": 47, "5": 4}}, "structure_before_relaxing_made_from_the_r2scan_host": {"lattice_angstrom": [[10.742, 0.172, 0.075], [0.171, 10.471, 0.019], [0.075, 0.019, 10.5]], "positions_angstrom": {"Al1": [9.69, 9.72, 7.01], "Al2": [7.96, 9.55, 8.85], "Al3": [1.44, 8.72, 1.85], "Al4": [10.16, 3.33, 4.6], "Al5": [1.28, 1.57, 2.38], "Al6": [2.78, 4.2, 3.59], "Al7": [6.83, 9.28, 5.99], "Al8": [10.4, 0.65, 5.07], "Al9": [3.72, 4.51, 6.25], "Al10": [6.94, 7.58, 0.32], "Al11": [4.84, 2.05, 5.24], "Al12": [8.0, 5.12, 9.97], "Al13": [9.15, 7.67, 5.15], "Al14": [3.3, 7.26, 6.69], "Al15": [6.4, 3.87, 7.47], "Al16": [8.23, 5.8, 2.76], "Al17": [6.17, 9.57, 2.76], "Al18": [10.28, 2.61, 10.4], "Al19": [5.05, 0.64, 0.09], "Al20": [1.23, 2.84, 7.43], "Al21": [0.98, 8.17, 5.29], "Al22": [10.29, 7.04, 7.98], "Al23": [7.89, 0.33, 0.85], "Al24": [9.66, 4.16, 7.92], "Al25": [7.35, 6.65, 7.87], "Al26": [6.03, 6.6, 5.17], "Al27": [0.75, 3.98, 2.06], "Al28": [9.0, 8.18, 1.91], "Al29": [2.38, 1.64, 5.2], "Al30": [8.74, 3.0, 1.98], "Al31": [2.7, 0.1, 10.37], "Al32": [10.61, 9.78, 9.91], "Al33": [7.98, 2.14, 9.49], "Al34": [5.94, 2.25, 2.35], "Al35": [1.61, 10.34, 7.5], "Al36": [5.25, 5.43, 2.08], "Al37": [3.67, 3.27, 0.72], "Al38": [10.5, 6.81, 0.25], "Al39": [5.08, 8.67, 8.66], "Al40": [6.81, 4.18, 4.36], "Al41": [0.39, 6.34, 3.15], "Al42": [6.09, 0.75, 7.74], "Al43": [3.8, 10.45, 2.84], "Al44": [4.26, 8.19, 0.99], "Al45": [1.86, 4.78, 9.13], "Al46": [0.87, 5.23, 5.67], "Al47": [8.82, 1.64, 6.78], "Al48": [7.56, 1.15, 4.05], "Al49": [3.49, 7.35, 3.75], "Al50": [4.03, 9.53, 5.79], "Al51": [2.53, 5.95, 1.22], "Al52": [3.65, 2.29, 8.17], "Al53": [4.74, 5.85, 9.6], "Al54": [2.29, 7.85, 9.4], "N55": [0.79, 4.61, 3.87], "N56": [3.53, 5.72, 2.81], "N57": [0.39, 3.41, 9.02], "N58": [9.34, 7.14, 3.39], "N59": [7.48, 7.48, 6.11], "N60": [5.32, 9.75, 7.14], "N61": [4.55, 7.74, 5.32], "N62": [1.57, 7.81, 3.53], "N63": [0.93, 6.51, 9.1], "N64": [2.83, 3.93, 7.79], "N65": [2.39, 3.09, 2.1], "N66": [3.68, 1.76, 9.99], "N67": [10.7, 3.88, 6.39], "N68": [8.13, 2.98, 7.82], "N69": [7.93, 10.48, 7.16], "N70": [1.64, 9.71, 9.27], "N71": [3.88, 7.24, 8.48], "N72": [10.51, 8.65, 0.97], "N73": [5.34, 3.69, 1.46], "N74": [2.52, 7.71, 0.72], "N75": [2.37, 1.4, 7.1], "N76": [3.26, 4.91, 10.36], "N77": [5.11, 0.66, 1.93], "N78": [10.51, 0.79, 7.04], "N79": [9.68, 8.77, 8.57], "N80": [5.3, 2.29, 7.2], "N81": [2.29, 8.91, 6.43], "N82": [6.5, 5.85, 3.45], "N83": [7.02, 9.94, 4.32], "N84": [5.84, 4.86, 5.97], "N85": [10.11, 9.33, 5.25], "N86": [6.37, 5.2, 8.84], "N87": [0.86, 1.57, 4.19], "N88": [4.47, 8.69, 2.73], "N89": [8.46, 3.47, 0.13], "N90": [6.22, 2.47, 4.19], "N91": [2.58, 5.88, 5.79], "N92": [8.96, 5.8, 8.41], "N93": [6.87, 8.1, 9.02], "N94": [9.37, 0.86, 10.11], "N95": [3.4, 3.2, 4.99], "N96": [10.62, 6.93, 6.13], "N97": [10.56, 2.64, 1.69], "N98": [3.75, 0.51, 4.64], "N99": [8.46, 6.46, 0.81], "N100": [8.97, 1.82, 4.99], "N101": [5.36, 6.72, 0.66], "N102": [0.66, 5.66, 1.41], "N103": [6.74, 0.72, 9.64], "N104": [7.73, 1.5, 2.19], "N105": [7.48, 9.09, 1.38], "N106": [2.2, 10.48, 1.74], "N107": [8.65, 4.13, 3.47], "N108": [4.48, 9.54, 10.19], "Na109": [5.63, 7.39, 3.15]}}, "gap_in_hse06_ev": 3.49, "gap_in_r2scan_ev": 2.74, "levels": [{"charges": "+1/0", "above_valence_edge_in_hse06_ev": 2.94, "below_conduction_edge_in_hse06_ev": 0.55, "above_valence_edge_in_r2scan_ev": 2.29, "notes_on_hse06": ["Here a carrier lies mainly on the film's atoms beyond the defect's first neighbours at charge 0, in a trap that the film has anyway or that the defect made."]}], "states_in_hse06": [{"charge": "+1", "unpaired_electrons": 0, "lowest_of_the_charges_tried_at_fermi_levels": "below 2.94 eV", "formation_energy_in_r2scan_ev": 0.12, "correction_included_in_hse06_ev": 0.31, "bonds_of_the_added_Na": "N at 2.14, N at 2.26, N at 2.52, N at 2.55, N at 2.61, N at 2.70 Å", "unpaired_electrons_tried_in_either_method": [0], "starts": {"HSE06": 1, "r²SCAN": 7}, "largest_force_ev_per_angstrom": 0.047, "relaxed_positions_of_atoms_that_moved_over_0.15_angstrom": {"Al17": [6.14, 9.9, 2.66], "Al26": [5.96, 6.47, 5.32], "N77": [5.0, 0.8, 1.89], "Na109": [6.79, 7.88, 3.5]}}, {"charge": "0", "unpaired_electrons": 1, "carriers": "some trapped elsewhere in the film", "lowest_of_the_charges_tried_at_fermi_levels": "above 2.94 eV", "formation_energy_in_r2scan_ev": 2.41, "bonds_of_the_added_Na": "N at 2.16, N at 2.27, N at 2.39, N at 2.57, N at 2.63, N at 2.63 Å", "shortest_new_or_shortened_unbridged_contacts_between_the_films_cations": ["Al2–Al23 at 2.63 Å"], "atoms_with_most_spin": [{"atom": "Al2", "spin": 0.31, "from_the_added_atom_angstrom": 5.5, "bonds": "N at 1.84, N at 1.90, N at 1.97, N at 2.34, Al at 2.63 Å"}, {"atom": "Al23", "spin": 0.17, "from_the_added_atom_angstrom": 4.2, "bonds": "N at 1.88, N at 1.95, N at 2.00, N at 2.11, Al at 2.63 Å"}], "unpaired_electrons_tried_in_either_method": [1], "starts": {"HSE06": 2, "r²SCAN": 13}, "largest_force_ev_per_angstrom": 0.008, "relaxed_positions_of_atoms_that_moved_over_0.15_angstrom": {"Al17": [6.12, 9.89, 2.69], "Al23": [7.91, 0.21, 0.71], "Al26": [5.95, 6.46, 5.31], "N77": [4.97, 0.79, 1.91], "N105": [7.39, 9.05, 1.54], "Na109": [6.85, 7.89, 3.56]}}]}